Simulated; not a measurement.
{"formula": "BeGeAs2", "space_group": "I-42d", "property": "point defect", "of": {"defect": "Ni on Ge's site"}, "method": {"name": "r²SCAN supercell at one k-point, searched from several starting structures in PBEsol, corrected for its size, and set against HSE06's band edges", "program": "VASP 6.6.1, with our DFT code for the band edges and the permittivity, and pydefect 0.10.1 for the correction", "known_error": "Twenty-nine levels of Ti to Cu, nearly all in tetrahedral semiconductors, were 0.2 eV from measured ones on average, but both in gaps of over 3.5 eV were 0.8 too high; formation energies were 0.5 eV off for Schottky and Frenkel pairs, nearly all in halides, and a like calculation of neutral oxygen vacancies was 0.8 eV off."}, "notes": ["Charges from +2 to −4 were calculated, in a supercell of 48 atoms whose images lie 10.1 Å apart. There, at one mean-value k-point, away from Γ, VASP relaxed 32 defect structures with PBEsol, and then, with r²SCAN, the best at each charge that the defect held. A relaxation stops, often at its first step in the second functional, once it is predicted to gain under 4 meV more in the first or 8 meV in the second, and that gain is counted. One that runs out of steps may have up to 50 meV left. The size correction (after Kumagai and Oba) uses a static permittivity of 12.1 to 12.3 by axis.", "Where Ni has a partly filled d or f shell, its levels are less sure, since r²SCAN misplaces such a shell."], "caution": "Some of these results are doubtful; see the notes after them.", "structure": {"cell": {"a": 5.4, "c": 10.849}, "sites": [["Be", "4a", 0, 0, 0], ["Ge", "4b", 0, 0, 0.5], ["As", "8d", 0.2217, 0.25, 0.125]], "relaxed_in": "r²SCAN", "starting_structure": "a calculated one from the Materials Project"}, "values": {"host_band_gap_eV": 1.3, "stable_charges": [0, -1, -2], "transition_levels": [{"charges": "0/-1", "above_valence_band_eV": 0.29, "below_conduction_band_eV": 1.01}, {"charges": "-1/-2", "above_valence_band_eV": 0.94, "below_conduction_band_eV": 0.35}], "formation_energy_with_fermi_level_at_valence_band_top_eV": {"+2": 2.51, "+1": 2.2, "0": 1.88, "-1": 2.17, "-2": 3.12, "-3": 4.92}, "formation_energy_with_fermi_level_in_mid_gap_eV": 1.52, "growth_for_these_energies": {"favours_the_defect": "most", "chemical_potentials_from_elements_at_0_K_eV": {"Ni": -0.52, "Ge": -0.26}, "in_equilibrium_with": ["solid BeAs₂ (structure by analogy)", "solid NiAs₂ from the Materials Project", "solid NiBe from the Materials Project"]}, "unpaired_electrons": {"0": 2, "-1": 3, "-2": 2}, "capture_of_a_carrier": {"charge_before": -2, "captures": "hole", "zero_phonon_line_eV": 0.94, "relaxation_energy_eV": 0.13, "mean_phonon_energy_meV": 26, "huang_rhys_factor": 5.1, "classical_barrier_to_nonradiative_capture_eV": 1.22, "emission_peak_if_radiative_eV": 0.81, "emission_width_at_300_K_eV": 0.2}}, "ground_state": {"method": "r²SCAN", "program": "our DFT code", "energy_above_hull_meV_per_atom": 0, "magnetic_order": "none"}, "notes_on_the_results": {"notes": ["Aligned by the mean electrostatic potential, HSE06's valence-band top lies 0.19 eV below r²SCAN's, and its conduction-band bottom 0.18 eV above r²SCAN's, whose gap is 0.92 eV with the supercell's settings. Unless it is said below, a deep level stays put while those edges move, so its depth changes by that edge's shift.", "No positive state was found to be stable in the gap (though the crossing (+1/0) lies only 0.32 eV inside the valence band).", "At a charge of −2, with two unpaired electrons and 71% of the atoms' spin on one Ni, it has 4 As at 2.33 to 2.36 Å, where Ge had 4 As at 2.43 Å. At a charge of −1, with three unpaired electrons and 57% of the atoms' spin on one Ni, it has 4 As at 2.35 Å, where Ge had 4 As at 2.43 Å. At a charge of 0, with two unpaired electrons and 63% of the atoms' spin on one Ni, it has 4 As at 2.34 Å, where Ge had 4 As at 2.43 Å.", "At a charge of −2 the defect can capture a hole from the valence-band top, which frees 0.94 eV. The atoms then move, by 2.3 amu^½ Å in mass-weighted distance, and give 0.13 eV to phonons, so the emission peaks at 0.81 eV. By the forces that set off that motion, the phonons' mean energy is 26 meV, and so the Huang–Rhys factor is 5.1. That makes the band 0.14 eV wide at half its height in the cold, and 0.20 eV at 300 K. The two states' parabolas cross 1.2 eV up, which is the classical barrier to capture without light. Any error in HSE06's gap passes into these energies. Stiff modes rule the phonons' mean energy, so the Huang–Rhys factor is a lower bound. This isn't the light of a transition within Ni's own d or f shells, which wasn't calculated. In our tests in GaN, this method's emission peaks were 0.15 to 0.9 eV too low.", "With the Fermi level at the valence-band top, the formation energy is 7.26 eV at a charge of −4. By these runs that charge is never stable, and in a larger cell the defect may not keep it.", "At a charge of +1, where it isn't stable, the last carriers may be the band's own, which only so small a cell holds near the defect. The size correction reaches 1.5 eV, so the energy at a charge of −3 is less sure. Only the nearest neighbours are listed, so longer bonds may be left out.", "The remaining notes are on the crystal's structure and ground state.", "At its size, the gap in r²SCAN is typically 20 to 40% too narrow, by our tests, and can be under half the real one."]}, "run_times": {"this_property": ["Our DFT code, r²SCAN single point (8 atoms, 75 k-points): 8 s on 4 vCPUs (AMD EPYC).", "Our DFT code, HSE06 single point with band energies (8 atoms, 5×5×5 k-mesh, bands at 4 k-points): 63 s on 16 vCPUs (AMD EPYC).", "Our DFT code, r²SCAN single point with band energies (8 atoms, 147 k-points, bands at 4 k-points): 8 s on 4 vCPUs (AMD EPYC).", "Our DFT code, r²SCAN DFPT Γ-point phonons, permittivity and Born charges with their ground state (8 atoms, 147 k-points, 8×8×8 k-mesh for the density and further k-points of its own for the field's response): 3.5 min on 4 vCPUs (Intel Xeon 6975P-C).", "pydefect, finite-size charge corrections, 35 runs: 2 to 3 s each on 4 vCPUs (Intel Xeon), summing to 71 s.", "Its runs, timed or not, include those on the perfect crystal, and any on an element, but not those behind its hull of competing phases."]}}